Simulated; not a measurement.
{"pair": "B–Ti", "atomic_numbers": [5, 22], "series": ["Short-range repulsion between B and another atom", "Short-range repulsion between Ti and another atom"], "about": "The energy of two neutral atoms as they're pushed together, over that of the separate atoms in the same method. It sets how an ion scatters and slows in plasma etching, sputtering and implantation. Each value is that of the lowest electronic state found with the nuclei at rest. A real collision can be too fast to stay in that state, and can eject electrons, and in a solid the neighbours change the last few eV.", "method": "All-electron calculations in PySCF, spin-unrestricted, with scalar relativity (spin-free X2C), Gaussian nuclei, density fitting and no spin–orbit coupling. The basis is Dyall's uncontracted all-electron triple-zeta one, to which we added even-tempered diffuse functions, and d and f functions in its gaps. It has no counterpoise correction. Of the functionals, r²SCAN is the main one, and only ωB97M-V has a term for dispersion.", "search": "At each distance r²SCAN searched the spins and the numbers of filled σ, π, δ and φ orbitals, in the like double-zeta basis, with real orbitals and the symmetry C2v. It moved one electron at a time, tried the neighbouring distances' configurations and orbitals, and tried opposite spins on the two atoms. The other methods ranked up to twelve of its configurations within 2 eV of its lowest, in that basis. Its own lowest few and each of theirs were then run in the triple-zeta basis, where each method gives its lowest. They all start from r²SCAN's orbitals, so they can miss a state that it puts higher or lacks, as where Hartree–Fock would part the two spins further, or slide into another of the same symmetry. No solution's stability was tested, so one may be a saddle point, and too high. For each free atom, up to eight within 2 eV were run in every method. A d-block atom was also run from every high-spin filling of its s and d orbitals, and of their hybrids. Under about 100 eV, Hartree–Fock then made a like search of its own for the pair, and gives the lower of its two results. MP2 and CCSD(T) weren't run on that search's states.", "correlated_methods": "CCSD(T) is unrestricted MP2 in the triple-zeta basis, plus the difference between CCSD(T) and MP2 in the double-zeta one, without its highest empty orbitals. For the pair it's the lowest over the configurations that are lowest in r²SCAN, ωB97M-V or MP2. A run with an amplitude over 0.6 has broken down, and isn't counted, for the pair or for an atom. CCSD(T) also needs the same Hartree–Fock determinant in both bases. So under 100 eV it isn't given where a jump in the difference between their MP2 correlation energies suggests otherwise, as at about 0.2% of points. MP2 and CCSD(T) correlate all 27 electrons.", "formulas": "ZBL, Kr–C and Molière aren't calculations of this pair. They're the general screened Coulomb formulas that simulators of sputtering and implantation use, with the last two on Firsov's screening length, as in SDTrimSP's manual (Mutzke et al., report IPP 2019-02).", "numerical_checks": "A sample of 89 pairs was searched again, about twice as widely. Atoms with open d shells are the hardest to search, and there is one such atom in 39 of those pairs, and two in 14. Of the sample's 1845 distances, the second search was over 0.05 eV lower at 5 (at worst by 0.08 eV, for Mg–La at 2.2 Å, or 4% of its energy of 2.11 eV), and the first at 4 (at worst by 0.12 eV, for Br–Zr at 2 Å, or 7.1% of its energy of -1.67 eV). At 24 test geometries of 12 pairs, a much finer grid, exact integrals on the same density, and dropping fewer nearly dependent functions each moved r²SCAN's repulsion by at most 0.004 eV, and at most 0.7%.", "lab_check": "This sort of pair hasn't been checked against measurements, which we have only for pairs of noble gases. Pairs of noble gases missed our check against 26 curves of 14 pairs, which were fitted to the scattering of fast beams between 1954 and 1974, and mostly come from one review (Leonas, Sov. Phys. Usp. 15, 266 (1973)). At the middles of those curves, from 0.4 to 78 eV, r²SCAN's closest approach is off by a mean 5.4% (the mark was 5%, the signed mean is +3.7% and the worst 13%), CCSD(T)'s by 5.4% and the ZBL formula's by 9.7%. In its changes between pairs, of a mean 0.61 Å, r²SCAN is off by 21% (the mark was a third), with the right sign in 219 of the 222 over 0.1 Å.", "doubts": ["CCSD(T) puts the free Ti atom's configuration that is lowest in r²SCAN 0.9 eV over another. So the two methods' curves end in unlike atoms, and r²SCAN's last few eV are less sure, as are the formulas' errors against them.", "Some of these results are doubtful; see the notes after them."], "free_atoms_in_r²SCAN": {"B": {"spin": 1, "highest_filled_level_eV": -4.58}, "Ti": {"spin": 4, "highest_filled_level_eV": -2.77, "spin_in_other_methods": {"PBE0": 2, "ωB97M-V": 2, "Hartree–Fock": 2, "MP2": 2, "CCSD(T)": 2}}}, "energies_eV": [{"distance_Å": 0.1, "r²SCAN": 8161.3, "LDA": 8153.9, "PBE0": 8160.5, "ωB97M-V": 8163.0, "Hartree–Fock": 8170.3, "MP2": 8160.6, "CCSD(T)": 8163.2, "ZBL": 7947.7, "Kr–C": 8217.5, "Molière": 7843.0}, {"distance_Å": 0.125, "r²SCAN": 5739.2, "LDA": 5731.2, "PBE0": 5738.4, "ωB97M-V": 5740.7, "Hartree–Fock": 5748.3, "MP2": 5738.9, "CCSD(T)": 5741.4, "ZBL": 5546.2, "Kr–C": 5748.0, "Molière": 5497.0}, {"distance_Å": 0.15, "r²SCAN": 4243.7, "LDA": 4235.5, "PBE0": 4243.1, "ωB97M-V": 4245.4, "Hartree–Fock": 4252.6, "MP2": 4244.2, "CCSD(T)": 4246.5, "ZBL": 4061.6, "Kr–C": 4224.5, "Molière": 4045.9}, {"distance_Å": 0.2, "r²SCAN": 2522.8, "LDA": 2515.3, "PBE0": 2522.3, "ωB97M-V": 2524.0, "Hartree–Fock": 2530.6, "MP2": 2523.8, "CCSD(T)": 2525.2, "ZBL": 2390.9, "Kr–C": 2515.6, "Molière": 2417.7}, {"distance_Å": 0.25, "r²SCAN": 1592.9, "LDA": 1586.6, "PBE0": 1592.4, "ωB97M-V": 1593.7, "Hartree–Fock": 1599.0, "MP2": 1593.2, "CCSD(T)": 1594.4, "ZBL": 1525.5, "Kr–C": 1630.6, "Molière": 1579.7}, {"distance_Å": 0.3, "r²SCAN": 1051.6, "LDA": 1046.1, "PBE0": 1051.3, "ωB97M-V": 1052.3, "Hartree–Fock": 1057.0, "MP2": 1051.6, "CCSD(T)": 1052.7, "ZBL": 1026.8, "Kr–C": 1117.0, "Molière": 1097.5}, {"distance_Å": 0.35, "r²SCAN": 724.4, "LDA": 719.3, "PBE0": 724.1, "ωB97M-V": 725.0, "Hartree–Fock": 729.4, "MP2": 724.2, "CCSD(T)": 725.4, "ZBL": 718.6, "Kr–C": 795.3, "Molière": 797.4}, {"distance_Å": 0.4, "r²SCAN": 519.4, "LDA": 514.5, "PBE0": 519.1, "ωB97M-V": 520.0, "Hartree–Fock": 524.3, "MP2": 519.2, "CCSD(T)": 520.4, "ZBL": 518.5, "Kr–C": 582.9, "Molière": 599.1}, {"distance_Å": 0.45, "r²SCAN": 385.3, "LDA": 380.7, "PBE0": 385.1, "ωB97M-V": 385.9, "Hartree–Fock": 390.3, "MP2": 385.2, "CCSD(T)": 386.4, "ZBL": 383.3, "Kr–C": 436.9, "Molière": 461.8}, {"distance_Å": 0.5, "r²SCAN": 292.8, "LDA": 288.5, "PBE0": 292.6, "ωB97M-V": 293.4, "Hartree–Fock": 297.9, "MP2": 292.9, "CCSD(T)": 294.1, "ZBL": 289.2, "Kr–C": 333.5, "Molière": 363.0}, {"distance_Å": 0.6, "r²SCAN": 172.4, "LDA": 168.7, "PBE0": 172.3, "ωB97M-V": 173.0, "Hartree–Fock": 177.6, "MP2": 172.8, "CCSD(T)": 174.0, "ZBL": 172.9, "Kr–C": 203.0, "Molière": 234.2}, {"distance_Å": 0.7, "r²SCAN": 99.33, "LDA": 96.11, "PBE0": 99.2, "ωB97M-V": 99.72, "Hartree–Fock": 103.2, "MP2": 99.64, "CCSD(T)": 100.7, "ZBL": 108.7, "Kr–C": 129.3, "Molière": 157.2}, {"distance_Å": 0.8, "r²SCAN": 56.29, "LDA": 53.44, "PBE0": 56.19, "ωB97M-V": 56.6, "Hartree–Fock": 59.86, "MP2": 56.55, "CCSD(T)": 57.6, "ZBL": 71.01, "Kr–C": 85.42, "Molière": 108.4}, {"distance_Å": 0.9, "r²SCAN": 32.01, "LDA": 29.43, "PBE0": 31.95, "ωB97M-V": 32.23, "Hartree–Fock": 35.51, "MP2": 32.24, "CCSD(T)": 33.01, "ZBL": 47.76, "Kr–C": 58.06, "Molière": 76.1}, {"distance_Å": 1.0, "r²SCAN": 18.26, "LDA": 15.87, "PBE0": 18.18, "ωB97M-V": 18.44, "Hartree–Fock": 22.08, "MP2": 18.76, "CCSD(T)": 19.4, "ZBL": 32.88, "Kr–C": 40.39, "Molière": 54.19}, {"distance_Å": 1.1, "r²SCAN": 10.19, "LDA": 8.024, "PBE0": 10.11, "ωB97M-V": 10.38, "Hartree–Fock": 14.37, "MP2": 10.14, "CCSD(T)": 11.13, "ZBL": 23.07, "Kr–C": 28.64, "Molière": 39.01}, {"distance_Å": 1.2, "r²SCAN": 5.405, "LDA": 3.421, "PBE0": 5.336, "ωB97M-V": 5.625, "Hartree–Fock": 9.568, "MP2": 5.24, "CCSD(T)": 6.244, "ZBL": 16.46, "Kr–C": 20.63, "Molière": 28.33}, {"distance_Å": 1.3, "r²SCAN": 2.462, "LDA": 0.596, "PBE0": 2.431, "ωB97M-V": 2.745, "Hartree–Fock": 6.714, "MP2": 2.25, "CCSD(T)": 3.232, "ZBL": 11.9, "Kr–C": 15.05, "Molière": 20.72}, {"distance_Å": 1.4, "r²SCAN": 0.603, "LDA": -1.188, "PBE0": 0.621, "ωB97M-V": 0.965, "Hartree–Fock": 4.94, "MP2": 0.734, "CCSD(T)": 1.348, "ZBL": 8.719, "Kr–C": 11.09, "Molière": 15.24}, {"distance_Å": 1.5, "r²SCAN": -0.563, "LDA": -2.271, "PBE0": -0.474, "ωB97M-V": -0.1, "Hartree–Fock": 3.324, "MP2": -0.917, "CCSD(T)": 0.129, "ZBL": 6.46, "Kr–C": 8.248, "Molière": 11.27}, {"distance_Å": 1.6, "r²SCAN": -1.266, "LDA": -2.855, "PBE0": -1.074, "ωB97M-V": -0.652, "Hartree–Fock": 1.855, "MP2": -1.718, "CCSD(T)": -0.416, "ZBL": 4.837, "Kr–C": 6.177, "Molière": 8.373}], "closest_approach": {"about": "The turning point of a head-on collision with that energy in the centre-of-mass frame, by interpolating each method's energies.", "values": [{"energy_eV": 1, "distance_Å": {"r²SCAN": 1.374, "LDA": 1.282, "PBE0": 1.375, "ωB97M-V": 1.397, "MP2": 1.383, "CCSD(T)": 1.423, "ZBL": 2.211, "Kr–C": 2.271, "Molière": 2.348}, "formulas'_errors_in_%_of_r²SCAN's_distance": {"ZBL": 60.9, "Kr–C": 65.2, "Molière": 70.9}, "of_the_methods_but_Hartree–Fock": {"spread_in_%_of_r²SCAN's_distance": 10.2, "against_ZBL": "all stop the atoms closer together"}}, {"energy_eV": 3, "distance_Å": {"r²SCAN": 1.278, "LDA": 1.212, "PBE0": 1.276, "ωB97M-V": 1.289, "Hartree–Fock": 1.521, "MP2": 1.268, "CCSD(T)": 1.31, "ZBL": 1.773, "Kr–C": 1.859, "Molière": 1.955}, "formulas'_errors_in_%_of_r²SCAN's_distance": {"ZBL": 38.7, "Kr–C": 45.5, "Molière": 53.0}, "of_the_methods_but_Hartree–Fock": {"spread_in_%_of_r²SCAN's_distance": 7.7, "against_ZBL": "all stop the atoms closer together"}}, {"energy_eV": 10, "distance_Å": {"r²SCAN": 1.103, "LDA": 1.069, "PBE0": 1.102, "ωB97M-V": 1.106, "Hartree–Fock": 1.188, "MP2": 1.102, "CCSD(T)": 1.119, "ZBL": 1.355, "Kr–C": 1.435, "Molière": 1.54}, "formulas'_errors_in_%_of_r²SCAN's_distance": {"ZBL": 22.9, "Kr–C": 30.1, "Molière": 39.6}, "of_the_methods_but_Hartree–Fock": {"spread_in_%_of_r²SCAN's_distance": 4.5, "against_ZBL": "all stop the atoms closer together"}}, {"energy_eV": 30, "distance_Å": {"r²SCAN": 0.912, "LDA": 0.897, "PBE0": 0.911, "ωB97M-V": 0.913, "Hartree–Fock": 0.934, "MP2": 0.913, "CCSD(T)": 0.918, "ZBL": 1.025, "Kr–C": 1.086, "Molière": 1.182}, "formulas'_errors_in_%_of_r²SCAN's_distance": {"ZBL": 12.5, "Kr–C": 19.2, "Molière": 29.6}, "of_the_methods_but_Hartree–Fock": {"spread_in_%_of_r²SCAN's_distance": 2.3, "against_ZBL": "all stop the atoms closer together"}}, {"energy_eV": 100, "distance_Å": {"r²SCAN": 0.699, "LDA": 0.693, "PBE0": 0.699, "ωB97M-V": 0.699, "Hartree–Fock": 0.706, "MP2": 0.699, "CCSD(T)": 0.701, "ZBL": 0.719, "Kr–C": 0.761, "Molière": 0.822}, "formulas'_errors_in_%_of_r²SCAN's_distance": {"ZBL": 2.9, "Kr–C": 8.9, "Molière": 17.7}, "of_the_methods_but_Hartree–Fock": {"spread_in_%_of_r²SCAN's_distance": 1.2, "against_ZBL": "all stop the atoms closer together"}}, {"energy_eV": 300, "distance_Å": {"r²SCAN": 0.4956, "LDA": 0.4929, "PBE0": 0.4954, "ωB97M-V": 0.4959, "Hartree–Fock": 0.4987, "MP2": 0.4956, "CCSD(T)": 0.4964, "ZBL": 0.4933, "Kr–C": 0.52, "Molière": 0.542}, "formulas'_errors_in_%_of_r²SCAN's_distance": {"ZBL": -0.4, "Kr–C": 5.0, "Molière": 9.4}, "of_the_methods_but_Hartree–Fock": {"spread_in_%_of_r²SCAN's_distance": 0.7, "against_ZBL": "they disagree on the sign"}}, {"energy_eV": 1000, "distance_Å": {"r²SCAN": 0.3065, "LDA": 0.3058, "PBE0": 0.3064, "ωB97M-V": 0.3065, "Hartree–Fock": 0.3071, "MP2": 0.3065, "CCSD(T)": 0.3066, "ZBL": 0.3035, "Kr–C": 0.3158, "Molière": 0.3139}, "formulas'_errors_in_%_of_r²SCAN's_distance": {"ZBL": -1.0, "Kr–C": 3.0, "Molière": 2.4}, "of_the_methods_but_Hartree–Fock": {"spread_in_%_of_r²SCAN's_distance": 0.3, "against_ZBL": "all stop the atoms farther apart"}}, {"energy_eV": 3000, "distance_Å": {"r²SCAN": 0.1824, "LDA": 0.1822, "PBE0": 0.1824, "ωB97M-V": 0.1825, "Hartree–Fock": 0.1827, "MP2": 0.1825, "CCSD(T)": 0.1825, "ZBL": 0.1774, "Kr–C": 0.1819, "Molière": 0.1777}, "formulas'_errors_in_%_of_r²SCAN's_distance": {"ZBL": -2.7, "Kr–C": -0.3, "Molière": -2.6}, "of_the_methods_but_Hartree–Fock": {"spread_in_%_of_r²SCAN's_distance": 0.2, "against_ZBL": "all stop the atoms farther apart"}}]}, "momentum_transfer_cross_section": {"about": "The classical scattering integral of 1 − cos θ over the impact area, at that energy in the centre-of-mass frame, by our own quadrature. A calculated curve counts only where it's positive, so the pair's attraction is left out. The nuclear stopping is the energy that the moving atom loses to one at rest, integrated over the impact area, and so is that area times half its loss in a head-on collision. It's for the elements' mean masses, and leaves out electronic stopping.", "values": [{"energy_eV": 100, "area_Å²": {"r²SCAN": 1.84, "LDA": 1.8, "PBE0": 1.84, "ωB97M-V": 1.84, "MP2": 1.84, "CCSD(T)": 1.85, "ZBL": 2.06, "Kr–C": 2.31, "Molière": 2.73}, "formulas'_errors_in_%_of_r²SCAN's_area": {"ZBL": 11.9, "Kr–C": 25.7, "Molière": 48.7}, "nuclear_stopping": {"B on Ti": {"energy_in_the_laboratory_eV": 123, "eV_Å²": {"r²SCAN": 67.7, "ZBL": 75.8}}, "Ti on B": {"energy_in_the_laboratory_eV": 543, "eV_Å²": {"r²SCAN": 300.0, "ZBL": 335.0}}}}, {"energy_eV": 300, "area_Å²": {"r²SCAN": 1.02, "LDA": 1.01, "PBE0": 1.02, "ωB97M-V": 1.02, "MP2": 1.02, "CCSD(T)": 1.02, "ZBL": 1.01, "Kr–C": 1.13, "Molière": 1.28}, "formulas'_errors_in_%_of_r²SCAN's_area": {"ZBL": -0.2, "Kr–C": 11.6, "Molière": 26.3}, "nuclear_stopping": {"B on Ti": {"energy_in_the_laboratory_eV": 368, "eV_Å²": {"r²SCAN": 112.0, "ZBL": 112.0}}, "Ti on B": {"energy_in_the_laboratory_eV": 1628, "eV_Å²": {"r²SCAN": 498.0, "ZBL": 497.0}}}}, {"energy_eV": 1000, "area_Å²": {"r²SCAN": 0.419, "LDA": 0.416, "PBE0": 0.419, "ωB97M-V": 0.419, "MP2": 0.419, "CCSD(T)": 0.419, "ZBL": 0.413, "Kr–C": 0.453, "Molière": 0.468}, "formulas'_errors_in_%_of_r²SCAN's_area": {"ZBL": -1.5, "Kr–C": 8.2, "Molière": 11.8}, "nuclear_stopping": {"B on Ti": {"energy_in_the_laboratory_eV": 1226, "eV_Å²": {"r²SCAN": 154.0, "ZBL": 152.0}}, "Ti on B": {"energy_in_the_laboratory_eV": 5428, "eV_Å²": {"r²SCAN": 683.0, "ZBL": 673.0}}}}, {"energy_eV": 3000, "area_Å²": {"r²SCAN": 0.163, "LDA": 0.162, "PBE0": 0.163, "ωB97M-V": 0.163, "MP2": 0.163, "CCSD(T)": 0.163, "ZBL": 0.156, "Kr–C": 0.166, "Molière": 0.162}, "formulas'_errors_in_%_of_r²SCAN's_area": {"ZBL": -4.3, "Kr–C": 2.2, "Molière": -0.3}, "nuclear_stopping": {"B on Ti": {"energy_in_the_laboratory_eV": 3678, "eV_Å²": {"r²SCAN": 180.0, "ZBL": 172.0}}, "Ti on B": {"energy_in_the_laboratory_eV": 16284, "eV_Å²": {"r²SCAN": 797.0, "ZBL": 763.0}}}}]}, "electronic_states": {"about": "In r²SCAN. The screening is the energy as a share of the bare nuclei's repulsion. The spin is the excess of electrons with one spin over those with the other, or 2S. Where S² is well over S(S + 1), the determinant mixes several spin states, and its spin needn't be the true ground state's. Other methods' spins are given where their lowest configuration's differs. A dipole is positive if the second atom's end is. The next configuration's energy is over the lowest's, and is given only where one that was run lies within 1 eV. It has to differ in its numbers of σ, π, δ or φ electrons, or of doubly filled orbitals.", "values": [{"distance_Å": 0.1, "screening": 0.515, "electrons": "13 σ, 12 π, 2 δ", "spin": 3, "S²": 3.75, "highest_filled_level_eV": -3.58, "dipole_D": 1.8, "starts_tried": 20}, {"distance_Å": 0.125, "screening": 0.453, "electrons": "13 σ, 12 π, 2 δ", "spin": 3, "S²": 3.75, "highest_filled_level_eV": -2.8, "dipole_D": 1.58, "starts_tried": 16}, {"distance_Å": 0.15, "screening": 0.402, "electrons": "13 σ, 12 π, 2 δ", "spin": 3, "S²": 3.75, "highest_filled_level_eV": -2.39, "dipole_D": 1.37, "spin_in_other_methods": {"ωB97M-V": 1, "Hartree–Fock": 1, "CCSD(T)": 1}, "next_configuration_eV": 0.6, "starts_tried": 23}, {"distance_Å": 0.2, "screening": 0.319, "electrons": "13 σ, 12 π, 2 δ", "spin": 3, "S²": 3.75, "highest_filled_level_eV": -2.19, "dipole_D": 1.06, "spin_in_other_methods": {"PBE0": 1, "ωB97M-V": 1, "Hartree–Fock": 1, "CCSD(T)": 1}, "next_configuration_eV": 0.07, "starts_tried": 17}, {"distance_Å": 0.25, "screening": 0.251, "electrons": "14 σ, 12 π, 1 δ", "spin": 1, "S²": 0.75, "highest_filled_level_eV": -4.48, "dipole_D": 2.69, "spin_in_other_methods": {"LDA": 3}, "next_configuration_eV": 0.09, "starts_tried": 11}, {"distance_Å": 0.3, "screening": 0.199, "electrons": "14 σ, 12 π, 1 δ", "spin": 1, "S²": 0.75, "highest_filled_level_eV": -4.45, "dipole_D": 2.38, "next_configuration_eV": 0.43, "starts_tried": 12}, {"distance_Å": 0.35, "screening": 0.16, "electrons": "14 σ, 12 π, 1 δ", "spin": 1, "S²": 0.75, "highest_filled_level_eV": -4.46, "dipole_D": 2.07, "starts_tried": 11}, {"distance_Å": 0.4, "screening": 0.131, "electrons": "14 σ, 12 π, 1 δ", "spin": 1, "S²": 0.75, "highest_filled_level_eV": -3.88, "dipole_D": 1.74, "starts_tried": 12}, {"distance_Å": 0.45, "screening": 0.109, "electrons": "14 σ, 12 π, 1 δ", "spin": 1, "S²": 0.75, "highest_filled_level_eV": -2.82, "dipole_D": 1.44, "starts_tried": 8}, {"distance_Å": 0.5, "screening": 0.0924, "electrons": "14 σ, 12 π, 1 δ", "spin": 1, "S²": 0.75, "highest_filled_level_eV": -2.01, "dipole_D": 1.33, "starts_tried": 8}, {"distance_Å": 0.6, "screening": 0.0653, "electrons": "14 σ, 12 π, 1 δ", "spin": 1, "S²": 0.75, "highest_filled_level_eV": -1.29, "dipole_D": 1.73, "starts_tried": 8}, {"distance_Å": 0.7, "screening": 0.0439, "electrons": "14 σ, 12 π, 1 δ", "spin": 1, "S²": 0.75, "highest_filled_level_eV": -1.23, "dipole_D": 2.49, "next_configuration_eV": 0.45, "starts_tried": 8}, {"distance_Å": 0.8, "screening": 0.0284, "electrons": "14 σ, 12 π, 1 δ", "spin": 1, "S²": 0.76, "highest_filled_level_eV": -1.46, "dipole_D": 3.33, "next_configuration_eV": 0.28, "starts_tried": 8}, {"distance_Å": 0.9, "screening": 0.0182, "electrons": "14 σ, 12 π, 1 δ", "spin": 1, "S²": 0.76, "highest_filled_level_eV": -1.8, "dipole_D": 4.11, "next_configuration_eV": 0.14, "starts_tried": 8}, {"distance_Å": 1.0, "screening": 0.0115, "electrons": "15 σ, 12 π", "spin": 1, "S²": 0.76, "highest_filled_level_eV": -3.32, "dipole_D": 1.11, "next_configuration_eV": 0.34, "starts_tried": 8}, {"distance_Å": 1.1, "screening": 0.00708, "electrons": "15 σ, 12 π", "spin": 1, "S²": 0.75, "highest_filled_level_eV": -3.82, "dipole_D": 3.37, "starts_tried": 8}, {"distance_Å": 1.2, "screening": 0.0041, "electrons": "15 σ, 12 π", "spin": 1, "S²": 0.75, "highest_filled_level_eV": -4.14, "dipole_D": 4.66, "starts_tried": 14}, {"distance_Å": 1.3, "screening": 0.00202, "electrons": "15 σ, 12 π", "spin": 1, "S²": 0.75, "highest_filled_level_eV": -4.07, "dipole_D": 5.34, "starts_tried": 14}, {"distance_Å": 1.4, "screening": 0.000533, "electrons": "15 σ, 12 π", "spin": 1, "S²": 0.75, "highest_filled_level_eV": -3.9, "dipole_D": 5.69, "starts_tried": 15}, {"distance_Å": 1.5, "screening": -0.000533, "electrons": "15 σ, 12 π", "spin": 1, "S²": 0.76, "highest_filled_level_eV": -3.83, "dipole_D": 5.62, "spin_in_other_methods": {"Hartree–Fock": 5}, "next_configuration_eV": 0.63, "starts_tried": 16}, {"distance_Å": 1.6, "screening": -0.00128, "electrons": "15 σ, 12 π", "spin": 1, "S²": 0.77, "highest_filled_level_eV": -3.9, "dipole_D": 5.16, "spin_in_other_methods": {"Hartree–Fock": 5}, "next_configuration_eV": 0.24, "starts_tried": 19}]}, "convergence_with_the_basis": [{"distance_Å": 0.2, "r²SCAN_eV": {"double_zeta": 2527.8, "triple_zeta": 2522.8, "quadruple_zeta": 2522.4}, "triple_over_quadruple_in_%": 0.0}, {"distance_Å": 0.5, "r²SCAN_eV": {"double_zeta": 297.1, "triple_zeta": 292.8, "quadruple_zeta": 292.7}, "triple_over_quadruple_in_%": 0.0}, {"distance_Å": 0.9, "r²SCAN_eV": {"double_zeta": 32.66, "triple_zeta": 32.01, "quadruple_zeta": 31.94}, "triple_over_quadruple_in_%": 0.2}, {"distance_Å": 1.3, "r²SCAN_eV": {"double_zeta": 2.558, "triple_zeta": 2.462, "quadruple_zeta": 2.457}, "triple_over_quadruple_in_%": 0.2}], "against_VASP": {"about": "How close VASP's PAW files can come. These are other runs than those above: r²SCAN without spin and with Fermi smearing of 0.3 eV, for the pair and its atoms, so that both codes treat spin and occupations alike. The values are free energies. VASP had its PBE-made files, a cubic box of 11 Å and the stated cutoff. Its error is against PySCF with all electrons, and includes those of its frozen cores, its overlapping spheres, its cutoff and its box, and that of PySCF's basis. The box's reached 3.5% in tests with Cs, at 3 eV. VASP's error is given as a percentage only where the all-electron repulsion is over 3 eV. A null is a run that didn't converge or finish, as VASP's may not where its spheres overlap far.", "values": [{"distance_Å": 0.6, "all_electrons_eV": 171.3, "VASP_eV": {"B and Ti at 400 eV": 95.76, "B and Ti_pv at 400 eV": 170.0, "B_h_GW and Ti_sv_GW at 900 eV": 146.4}, "error_in_%": {"B and Ti at 400 eV": -44.1, "B and Ti_pv at 400 eV": -0.7, "B_h_GW and Ti_sv_GW at 900 eV": -14.5}}, {"distance_Å": 0.7, "all_electrons_eV": 98.01, "VASP_eV": {"B and Ti at 400 eV": 63.73, "B and Ti_pv at 400 eV": 101.9, "B_h_GW and Ti_sv_GW at 900 eV": 86.34}, "error_in_%": {"B and Ti at 400 eV": -35.0, "B and Ti_pv at 400 eV": 4.0, "B_h_GW and Ti_sv_GW at 900 eV": -11.9}}, {"distance_Å": 0.8, "all_electrons_eV": 54.93, "VASP_eV": {"B and Ti at 400 eV": 42.52, "B and Ti_pv at 400 eV": 59.89, "B_h_GW and Ti_sv_GW at 900 eV": 51.08}, "error_in_%": {"B and Ti at 400 eV": -22.6, "B and Ti_pv at 400 eV": 9.0, "B_h_GW and Ti_sv_GW at 900 eV": -7.0}}, {"distance_Å": 0.9, "all_electrons_eV": 30.65, "VASP_eV": {"B and Ti at 400 eV": 28.06, "B and Ti_pv at 400 eV": 34.43, "B_h_GW and Ti_sv_GW at 900 eV": 29.59}, "error_in_%": {"B and Ti at 400 eV": -8.5, "B and Ti_pv at 400 eV": 12.3, "B_h_GW and Ti_sv_GW at 900 eV": -3.5}}, {"distance_Å": 1.0, "all_electrons_eV": 17.16, "VASP_eV": {"B and Ti at 400 eV": 18.04, "B and Ti_pv at 400 eV": 19.38, "B_h_GW and Ti_sv_GW at 900 eV": 16.88}, "error_in_%": {"B and Ti at 400 eV": 5.1, "B and Ti_pv at 400 eV": 12.9, "B_h_GW and Ti_sv_GW at 900 eV": -1.6}}, {"distance_Å": 1.1, "all_electrons_eV": 9.396, "VASP_eV": {"B and Ti at 400 eV": 11.1, "B and Ti_pv at 400 eV": 10.63, "B_h_GW and Ti_sv_GW at 900 eV": 9.329}, "error_in_%": {"B and Ti at 400 eV": 18.2, "B and Ti_pv at 400 eV": 13.1, "B_h_GW and Ti_sv_GW at 900 eV": -0.7}}, {"distance_Å": 1.2, "all_electrons_eV": 4.67, "VASP_eV": {"B and Ti at 400 eV": 6.29, "B and Ti_pv at 400 eV": 5.439, "B_h_GW and Ti_sv_GW at 900 eV": 4.663}, "error_in_%": {"B and Ti at 400 eV": 34.7, "B and Ti_pv at 400 eV": 16.5, "B_h_GW and Ti_sv_GW at 900 eV": -0.2}}, {"distance_Å": 1.3, "all_electrons_eV": 1.652, "VASP_eV": {"B and Ti at 400 eV": 2.914, "B and Ti_pv at 400 eV": 2.18, "B_h_GW and Ti_sv_GW at 900 eV": 1.653}}, {"distance_Å": 1.4, "all_electrons_eV": -0.317, "VASP_eV": {"B and Ti at 400 eV": 0.556, "B and Ti_pv at 400 eV": 0.041, "B_h_GW and Ti_sv_GW at 900 eV": -0.313}}, {"distance_Å": 1.5, "all_electrons_eV": -1.58, "VASP_eV": {"B and Ti at 400 eV": -1.032, "B and Ti_pv at 400 eV": -1.352, "B_h_GW and Ti_sv_GW at 900 eV": -1.573}}, {"distance_Å": 1.6, "all_electrons_eV": -2.354, "VASP_eV": {"B and Ti at 400 eV": -2.034, "B and Ti_pv at 400 eV": -2.208, "B_h_GW and Ti_sv_GW at 900 eV": -2.344}}, {"distance_Å": 1.8, "all_electrons_eV": -2.979, "VASP_eV": {"B and Ti at 400 eV": -2.883, "B and Ti_pv at 400 eV": -2.901, "B_h_GW and Ti_sv_GW at 900 eV": -2.966}}]}, "notes_on_the_results": {"doubts": ["At 1, 1.6 Å a coupled-cluster amplitude is over 0.25, so one determinant describes the pair poorly, and MP2 and CCSD(T) are less sure there."]}, "run_times": ["a free atom's levels in PySCF, in r²SCAN and then Hartree–Fock, to choose its frozen core, 2 runs (1 atoms): 2 to 5 s each on 16 vCPUs (AMD EPYC).", "all-electron runs of a free atom in PySCF: a search of its configurations in r²SCAN, and then LDA, PBE0, ωB97M-V, Hartree–Fock, MP2 and CCSD(T), 2 runs (1 atoms): 6 to 155 s each on 16 vCPUs (AMD EPYC).", "all-electron runs of the pair at each distance in PySCF: a search of its configurations in r²SCAN, and then LDA, PBE0, ωB97M-V, Hartree–Fock, MP2 and CCSD(T) (2 atoms): 2,918 s on 16 vCPUs (AMD EPYC).", "a search of the pair's configurations, in all-electron Hartree–Fock in PySCF (2 atoms): 242 s on 16 vCPUs (AMD EPYC).", "all-electron runs of a free atom in PySCF, from each high-spin filling of its s and d orbitals: r²SCAN, LDA, PBE0, ωB97M-V, Hartree–Fock, MP2 and CCSD(T) (1 atoms): 157 s on 16 vCPUs (AMD EPYC).", "all-electron r²SCAN single points without spin in PySCF, of the pair and its atoms (2 atoms): 43 s on 16 vCPUs (AMD EPYC)."]}